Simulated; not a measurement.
{"formula": "Bi12GeO20", "space_group": "I23", "property": "a calculation that gave no result", "of": {"calculation": "band gap's change with temperature"}, "method": {"name": "the non-adiabatic theory of Allen, Heine and Cardona, with r²SCAN's electrons and harmonic phonons from displaced atoms in a supercell", "program": "VASP 6.6.1, and our DFT code for the ground state and the response to a field"}, "notes": ["The remaining notes are on the crystal's structure and ground state.", "With spin–orbit coupling a gap in r²SCAN is usually too narrow, so it needn't be nearer the real one than the gap without."], "caution": "The crystal's structure or ground state is in some doubt; see the notes after the results.", "structure": {"cell": {"a": 10.191}, "sites": [["Bi", "24f", 0.0165, 0.1762, 0.6813], ["Ge", "2a", 0, 0, 0], ["O", "8c", 0.1004, 0.1004, 0.1004], ["O", "8c", 0.3049, 0.3049, 0.3049], ["O", "24f", 0.0127, 0.3663, 0.2514]], "relaxed_in": "r²SCAN", "starting_structure": "a measured one from the Crystallography Open Database"}, "ground_state": {"method": "r²SCAN", "program": "our DFT code", "energy_above_hull_meV_per_atom": 0, "magnetic_order": "none"}, "notes_on_the_results": {"notes": ["It was stopped before it finished.", "The remaining notes are on the crystal's structure and ground state.", "The ground state's band edges weren't searched for again with spin–orbit coupling, so its gap with that may be too wide.", "Without spin–orbit coupling, a wide gap in r²SCAN of an oxide of Bi is typically within about 10% of the measured edge of absorption."]}, "run_times": {"this_calculation": ["Our DFT code, r²SCAN single point (33 atoms, 3×3×3 k-mesh): 30 s on 4 vCPUs (Intel Xeon).", "Our DFT code, r²SCAN DFPT permittivity and Born charges with their ground state (33 atoms, 3×3×3 k-mesh, further k-points of its own for the field's response): 5 s on one H100 GPU."]}}